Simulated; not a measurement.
{"formula": "V2AlC", "space_group": "P6_3/mmc", "property": "dilute substitutional solute", "of": {"solute": "Ti"}, "method": {"name": "r²SCAN supercell, relaxed in a fixed cell and corrected for its strain", "program": "dft", "known_error": "In pure non-magnetic metals, plain r²SCAN missed 22 measured heats of solution by 0.13 eV on average and up to 0.5, 32 changes of volume by 0.6 Å³ and up to 3.8, with transition metals' the worst, and 18 bindings with a vacancy by 0.07 eV and up to 0.2, and all three heats at saturation were 0.3 to 0.7 eV too high; no compound was checked."}, "notes": ["One atom of Ti took the place of one of V or Al or C in a supercell of 96 atoms that repeats every 10.0 Å, and the atoms were relaxed in the fixed cell. Each of three unlike sites was calculated.", "No site between the atoms was calculated. Each relaxation kept its starting symmetry, so a lower form with less would have been missed. Zero-point motion and the entropy of vibrations are left out."], "values": {"replaces": "V", "heat_of_solution_from_its_element_eV": -1.24, "chemical_potential_of_the_replaced_atom_for_that_heat_from_its_element_eV": -0.86, "heat_of_solution_at_saturation_eV": 0.03, "change_of_volume_Å3_per_solute_atom": 2.2}, "structure": {"cell": {"a": 2.885, "c": 13.116}, "sites": [["V", "4f", "1/3", "2/3", 0.5856], ["Al", "2c", "1/3", "2/3", 0.25], ["C", "2a", 0, 0, 0]], "relaxed_in": "r²SCAN", "starting_structure": "a calculated one from the Materials Project"}, "ground_state": {"method": "r²SCAN", "program": "dft", "energy_above_hull_meV_per_atom": 0, "magnetic_order": "none"}, "notes_on_the_results": {"notes": ["Its heat of solution on V is −1.24 eV, counted from ω-Ti (space group P6/mmm, lower in r²SCAN than its usual form), so dissolving it gives off heat. That is for the growth of the host that favours the solute most, with a chemical potential, counted from the element at 0 K, of −0.86 eV for V, in equilibrium with solid VAl₃ from the Materials Project and solid V₁₂Al₃C₈ from the Materials Project. It would be −0.16 eV on Al and 6.42 eV on C, in the growth that favours each. So those differences aren't site preferences. In a growth in which the host is poorest in V, the Ti prefers the site of V to that of Al by 1.59 eV. In a growth in which the host is poorest in Al, the Ti prefers the site of V to that of Al by 0.37 eV. In a growth in which the host is poorest in C, the Ti prefers the site of V to that of Al by 0.78 eV. At saturation the heat on V is 0.03 eV, with chemical potentials, counted from the elements at 0 K, of −0.64 eV for Ti and −0.24 eV for V, in equilibrium with solid Ti₂AlC from the Materials Project. With little or no cost even then, it may dissolve far beyond the dilute limit, or form a compound that isn't listed.", "Relaxing moves the nearest atoms: 3 C by 0.03 Å outwards on average. By the cell's stress and the host's bulk modulus, each atom of Ti would swell the crystal by 2.2 Å³, or 19% of a mean atom's volume. The Ti has next to no moment."]}, "run_times": {"this_property": ["Choice of a supercell: 2 s on 16 vCPUs (Intel Xeon).", "r²SCAN single point, 3 runs (8 atoms, 2,160 k-points): 7 to 13 s each on 4 vCPUs, summing to 32 s.", "r²SCAN single point, 6 runs (96 atoms): from 64 s (18 k-points, spin-polarised) to 3.3 min (180 k-points) on 16 vCPUs (AMD EPYC), summing to 12 min.", "r²SCAN relaxation in a fixed cell, 6 runs (96 atoms, 18 k-points): from 43 s (4 steps) to 94 s (5 steps) on 16 vCPUs (AMD EPYC), summing to 7.0 min.", "Together these used 5.1 vCPU-hours.", "Its runs, timed or not, include those on the perfect crystal, but not any shared ones behind its elements' energies and its competing phases."]}}